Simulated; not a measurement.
{"formula": "BaZn5Ga7", "space_group": "Imm2", "property": "optical response and colour of a metal", "method": {"name": "r²SCAN", "program": "dft", "known_error": "In our tests on 21 metals, its reflectance near 633 nm missed the measured one by 4 percentage points in the median, but by 19 to 28 in copper, TiN and AuAl₂, and in an earlier test by 38 in VN."}, "notes": ["The spectrum is that of independent particles, without local fields or spin–orbit coupling. The free electrons' damping isn't calculated, but taken as 0.1 eV. The transitions between bands are smeared by 0.1 eV, and their lifetimes, which would smooth peaks and dips, are left out.", "A reflectance is a flat surface's at normal incidence, and the colour is that of its mirror reflection in daylight. They and ε are means over polarisations. The film is free-standing and has that mean ε, and the sunlight is AM1.5G. The sphere is far smaller than the wavelength, and a value for a range is a mean over photon energy.", "The lowest plasmon is taken as the first energy at which ε₁ rises through zero with an ε₂ under 2, or under 5 if that zero is sharp. The strongest peak of energy loss can lie far higher. Over 8 eV ε₁ often grazes zero, so the plasmon can be many eV wide, and another zero could have counted. Its energy hasn't been tested against measurement."], "values": {"unscreened_plasma_energy_of_free_electrons_eV": 6.18, "least_unscreened_plasma_energy_over_polarisations_eV": 5.88, "polarisation_of_plasmon_and_onset": "none, as they are those of the mean ε", "lowest_plasmon_eV": 12.46, "interband_onset_eV": null, "reflectance_percent": {"450 nm": 81, "550 nm": 80, "633 nm": 81, "650 nm": 81}, "permittivity_at_633_nm": {"ε1": -33, "ε2": 31}, "interband_ε2": {"0.5 eV": 201, "0.75 eV": 113, "1 eV": 77, "1.25 eV": 64, "1.5 eV": 54, "2 eV": 29, "3 eV": 11, "5 eV": 2.4}, "plasmonic_quality_−ε1/ε2_at_633_nm": 1.1, "colour_CIELAB": {"L*": 92, "a*": 0, "b*": -1, "C*": 1}, "sunlight_absorbed_by_an_opaque_piece_percent": 18, "daylight_through_a_10_nm_film_percent": 11, "width_of_hyperbolic_range_eV": 0.0, "absorption_of_a_small_sphere_in_water_um2_per_um3": {"400 to 700 nm": 6.0, "700 to 1350 nm": 1.7}, "mean_interband_ε2_from_800_to_2500_nm": 92}, "structure": {"cell": {"a": 5.245, "b": 9.316, "c": 9.708}, "sites": [["Ba", "2a", 0, 0, 0], ["Zn", "2b", 0, 0.5, 0.2537], ["Zn", "8e", 0.2486, 0.2547, 0.2519], ["Ga", "2a", 0, 0, 0.3527], ["Ga", "2a", 0, 0, 0.6504], ["Ga", "2b", 0, 0.5, 0.7295], ["Ga", "4d", 0, 0.2612, 0.5008], ["Ga", "4d", 0, 0.3568, 0.9964]], "relaxed_in": "r²SCAN", "starting_structure": "a calculated one from the Alexandria database"}, "ground_state": {"method": "r²SCAN", "program": "dft", "energy_above_hull_meV_per_atom": 129, "magnetic_order": "none"}, "notes_on_the_results": {"notes": ["The free electrons' plasma energy is 6.18 eV (6.3 along a, 5.9 along b and 6.4 along c). With the transitions between bands, the lowest plasmon lies at 12.46 eV, where the mean ε₁ rises through zero and ε₂, with the free electrons' part, is 0.36.", "The mean ε₂ of the transitions between bands is already over 1 at 0.3 eV, the lowest energy that is looked at, so no onset is given. A clear window, in which it stays under 1 just above the plasmon, is looked for only where the plasmon lies under 5 eV.", "At 633 nm, depending on the polarisation, it reflects 81% along a, 78% along b and 83% along c, a contrast of 5 points.", "The absorption of a small sphere of it in water has no strong, clear peak between 0.5 and 5 eV, but rises to 70 μm² per μm³ by 5 eV. The sphere's plasmon needs ε₁ near −3.5 and a small ε₂."]}, "run_times": {"this_property": ["r²SCAN single point with independent-particle optics (13 atoms, 288 k-points, 144-point k-mesh for the optics, 159 bands, k·p interpolation between the k-points): 2.9 min on 4 vCPUs (AMD EPYC)."]}}